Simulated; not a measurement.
{"series": "Capture at the (+1/0) level of defects on a site of O in hafnon, HfSiO₄", "what_changes": "the atom that is put in", "about": "These values are gathered from the members' own records, and the series may have further members that aren't given here. A pair of members is compared in the methods that have both. The methods disagree on it if two put it in opposite orders, each by more than any stated margin, and it's otherwise too close to tell if one is within that margin. Signs are counted likewise. A percentage is null where the mean size is within the margin. Agreement between methods doesn't show that they're right.", "quantities": [{"quantity": "the level above the valence band, in eV", "methods_and_checks": ["DFT, in supercells of 120 to 224 sites, with the screened hybrid HSE06, r²SCAN with 1/ε∞ of exact exchange (DD-r²SCAN), the middle-range hybrid HISS and plain r²SCAN. Each has its own band edges and its own curves, along the line between the two charges' minima. A small v is a vacancy. HSE06's levels passed their lab check, missing 55 measured ones, mostly in Si, Ge and GaN, by 0.13 eV on average (10% of the gap), while HISS's and r²SCAN's failed it. HSE06's differences within a host missed by 0.14 eV, nearly their own mean size, its only three in oxides were about 0.4 eV too shallow, and no gate oxide or silicon nitride was checked."], "members": [{"member": "v_O", "note": "+1 is never the stable charge.", "HSE06": 3.05, "DD-r²SCAN": 3.94, "HISS": 3.8, "r²SCAN": 2.27}, {"member": "N_O", "note": "+1 is never the stable charge. Its own record has further notes. The search for starts, in HSE06 or r²SCAN, met a state well under its own lowest N_O(+1), at this charge or another, in which the host had rearranged further or another defect had formed. That state wasn't taken as a start.", "HSE06": 1.4, "DD-r²SCAN": 1.83, "HISS": 1.86, "r²SCAN": 0.36}, {"member": "F_O", "note": "0 is never the stable charge. Its own record has further notes.", "HSE06": 6.23, "DD-r²SCAN": 7.05, "HISS": 7.04, "r²SCAN": 5.32}], "agreement": {"margin": 0.03, "all methods": {"on_each_member's_sign": {"agree": 3, "disagree": 0}, "on_each_pair's_order": {"agree": 3, "disagree": 0}}, "DD-r²SCAN against HSE06": {"on_each_member's_sign": {"agree": 3, "disagree": 0}, "on_each_pair's_order": {"agree": 3, "disagree": 0}, "mean_difference": 0.713, "mean_absolute_difference_as_percent_of_the_mean_size": 20.0, "mean_absolute_difference_in_changes_between_members_as_percent_of_their_mean_size": 9.5}, "HISS against HSE06": {"on_each_member's_sign": {"agree": 3, "disagree": 0}, "on_each_pair's_order": {"agree": 3, "disagree": 0}, "mean_difference": 0.673, "mean_absolute_difference_as_percent_of_the_mean_size": 18.9, "mean_absolute_difference_in_changes_between_members_as_percent_of_their_mean_size": 7.2}, "r²SCAN against HSE06": {"on_each_member's_sign": {"agree": 3, "disagree": 0}, "on_each_pair's_order": {"agree": 3, "disagree": 0}, "mean_difference": -0.91, "mean_absolute_difference_as_percent_of_the_mean_size": 25.6, "mean_absolute_difference_in_changes_between_members_as_percent_of_their_mean_size": 5.4}}}, {"quantity": "the mean of the two charges' relaxation energies, in eV", "methods_and_checks": ["DFT, in supercells of 120 to 224 sites, with the screened hybrid HSE06, r²SCAN with 1/ε∞ of exact exchange (DD-r²SCAN), the middle-range hybrid HISS and plain r²SCAN. Each has its own band edges and its own curves, along the line between the two charges' minima. A small v is a vacancy. These missed their lab check: 20 in HSE06, mostly in GaN, were too large by 0.17 eV on average (53% of their mean), as an offset and not a factor, though changes within a host were good to 28%."], "members": [{"member": "v_O", "note": "+1 is never the stable charge.", "HSE06": 1.46, "DD-r²SCAN": 1.51, "HISS": 1.55, "r²SCAN": 1.38}, {"member": "N_O", "note": "+1 is never the stable charge. Its own record has further notes.", "HSE06": 3.49, "DD-r²SCAN": 3.77, "HISS": 3.96, "r²SCAN": 2.94}, {"member": "F_O", "note": "0 is never the stable charge. Its own record has further notes. HSE06's and r²SCAN's rest on an extended curve.", "DD-r²SCAN": 2.33, "HISS": 2.36}]}, {"quantity": "the classical barrier to capturing an electron, in eV, where the level is in the gap and the curves give one under 2.5", "methods_and_checks": ["DFT, in supercells of 120 to 224 sites, with the screened hybrid HSE06, r²SCAN with 1/ε∞ of exact exchange (DD-r²SCAN), the middle-range hybrid HISS and plain r²SCAN. Each has its own band edges and its own curves, along the line between the two charges' minima. A small v is a vacancy. These missed their lab check: half of 16 in HSE06 were 0.12 to 2.3 eV where the measured activation energy is under 0.09, so a high one doesn't show that the real capture is slow."], "members": [{"member": "v_O", "note": "+1 is never the stable charge."}, {"member": "N_O", "note": "+1 is never the stable charge. Its own record has further notes. HSE06's is 0.1 to 0.2, by where the extension begins. DD-r²SCAN's and r²SCAN's rest on an extended curve."}, {"member": "F_O", "note": "0 is never the stable charge. Its own record has further notes. HSE06's is 0.2 to 0.5, by where the extension begins."}]}, {"quantity": "the classical barrier to capturing a hole, in eV, where the level is in the gap and the curves give one under 2.5", "methods_and_checks": ["DFT, in supercells of 120 to 224 sites, with the screened hybrid HSE06, r²SCAN with 1/ε∞ of exact exchange (DD-r²SCAN), the middle-range hybrid HISS and plain r²SCAN. Each has its own band edges and its own curves, along the line between the two charges' minima. A small v is a vacancy. These missed their lab check: half of 16 in HSE06 were 0.12 to 2.3 eV where the measured activation energy is under 0.09, so a high one doesn't show that the real capture is slow."], "members": [{"member": "v_O", "note": "+1 is never the stable charge."}, {"member": "N_O", "note": "+1 is never the stable charge. Its own record has further notes."}, {"member": "F_O", "note": "0 is never the stable charge. Its own record has further notes."}]}]}